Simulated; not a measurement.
{"formula": "NiF2", "space_group": "P4_2/mnm", "property": "surface energy and band edges", "of": {"face": "(1 1 0)", "termination": "F, with Ni2F2 at 1.30 Å beneath it as cut"}, "method": {"name": "r²SCAN+U (U = 2.4 eV on Ni) on a slab, with HSE06 for the band edges that are marked so", "program": "dft", "known_error": "Magnets with a gap are untested, and on ten faces of other crystals ionisation energies were on average 0.8 eV too low in r²SCAN and 0.4 eV off in HSE06, and up to 1.7 and 1.1 too low. No slab in those tests had a U."}, "notes": ["The slab was started in the crystal's magnetic order, and no other was tried at the face.", "The band edges are the crystal's own, and leave out the face's states in the gap.", "The moments are sizes, for each element's outermost atoms, however deep those lie. Each is within a sphere whose radius is about 0.4 of its atom's shortest bond, so a change in that bond at the face changes the value by that alone.", "The cut breaks 9.9 Ni–F (2.00 Å) bonds per nm², for the two new faces together.", "With a U, the d or f electrons at a face may have several states, and no other was sought.", "The slab is bare and stoichiometric. A learned potential (PET-OMat) chose its cut and starting positions, from which r²SCAN+U relaxed it, with its middle held. A reconstruction may have been missed.", "The remaining notes are on the crystal's structure and ground state.", "In our tests on five chlorides and bromides, the gap in r²SCAN with a U was up to 1.5 eV too narrow. We have tested no fluoride, whose gap may be several eV too narrow.", "r²SCAN+U can choose the wrong magnetic order, or give one to a crystal that really has none."], "structure": {"cell": {"a": 4.663, "c": 3.073}, "sites": [["Ni", "2a", 0, 0, 0], ["F", "4f", 0.303, 0.303, 0]], "relaxed_in": "r²SCAN+U (U = 2.4 eV on Ni)", "starting_structure": "a calculated one from the Materials Project", "slab": {"atoms": 36, "thickness_A": 19.8, "surface_cell": {"a": 3.07, "b": 6.59, "gamma": 90.0}}}, "values": {"surface_energy_J_per_m2": 0.76, "ionisation_energy_eV": 8.8, "electron_affinity_eV": 4.03, "ionisation_energy_hse06_eV": 9.49, "electron_affinity_hse06_eV": 3.52, "gap_at_face_eV": 3.15, "filled_surface_states_above_valence_top_eV": 0.85, "empty_surface_states_below_conduction_bottom_eV": 0.77, "tensile_surface_stress_averaged_over_directions_N_per_m": 0.5, "outer_atoms_move_out_from_slab_middle_A": {"F": -0.03}, "moment_within_spheres_of_topmost_atoms_μB": {"Ni": 1.73}, "their_moment_within_spheres_in_the_crystal_μB": {"Ni": 1.75}}, "ground_state": {"method": "r²SCAN+U", "program": "dft", "energy_above_hull_meV_per_atom": 0, "magnetic_order": "antiferromagnetic"}, "notes_on_the_results": {"notes": ["The remaining notes are on the crystal's structure and ground state.", "The crystal's relaxation began in space group Pnnm with 6 atoms in the primitive cell, and ended within 0.03 Å of the higher symmetry of space group P4_2/mnm."]}, "run_times": {"this_property": ["The learned potential PET-OMat, first guess at the structure, which DFT may not use (6 atoms): 11 s on 4 vCPUs (Intel Xeon).", "The learned potential PET-OMat, screening and relaxations of candidate slabs, 3 runs (at most 96 atoms): from 18 s (1 face) to 4.6 min (13 faces) on 16 vCPUs (AMD EPYC), summing to 5.9 min.", "r²SCAN+U relaxation in a fixed cell, 6 runs (spin-polarised, cell with vacuum): from 16 s (24 atoms, 18 k-points, 4 steps) to 33 s (36 atoms, 12 k-points, 4 steps) on 16 vCPUs (AMD EPYC), summing to 2.5 min.", "r²SCAN+U single point, 5 runs (spin-polarised, cell with vacuum): from 15 s (24 atoms, 20 k-points) to 29 s (36 atoms, 20 k-points) on 16 vCPUs (AMD EPYC), summing to 1.9 min.", "r²SCAN+U single point, 7 runs (spin-polarised): from 9 s (6 atoms, 224 k-points) to 41 s (18 atoms, 35 k-points, cell with vacuum) on 4 vCPUs (AMD EPYC), summing to 2.4 min.", "r²SCAN+U single point with band energies, 3 runs (spin-polarised, cell with vacuum): from 54 s (30 atoms, 35 k-points, bands at 37 k-points) to 61 s (36 atoms, 28 k-points, bands at 28 k-points) on 16 vCPUs (AMD EPYC), summing to 2.8 min.", "r²SCAN+U single point with band energies, 2 runs (6 atoms, bands at 1 k-point, spin-polarised): 8 s (64 k-points) and 10 s (175 k-points) on 4 vCPUs (AMD EPYC).", "HSE06 single point with band energies (6 atoms, 64 k-points, bands at 3 k-points, spin-polarised): 13 s on 16 vCPUs (AMD EPYC).", "HSE06 single point, 3 runs (spin-polarised, cell with vacuum): from 52 s (18 atoms, 12 k-points) to 77 s (24 atoms, 9 k-points) on 16 vCPUs (AMD EPYC), summing to 3.1 min.", "Together these used 4.6 vCPU-hours.", "These runs were for 3 cuts of its faces together."]}}